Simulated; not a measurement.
{"formula": "C16H11MnN4O3", "space_group": "P-1", "property": "Bader charges", "method": {"name": "r²SCAN+rVV10, with Bader's analysis of the density", "program": "our DFT code", "known_error": "In our tests on over 100 crystals, our DFT code's and VASP's mean charges of an element differed by 0.01 e in the median, and by about 0.3 e at most, in perchlorates, where our DFT code's match a calculation with all the electrons."}, "notes": ["Sites are numbered by element in the order of the structure's list, and are given only where an element's atoms differ by 0.05 e or more.", "A Bader charge is not an oxidation state: in a salt it's usually smaller, and in an alloy it also counts how the atoms share the space.", "Our own script averages the atoms' charges, and gives any maximum of the density on a bond between two like atoms of a non-metal or metalloid to those atoms.", "The remaining notes are on the crystal's structure and ground state.", "In a crystal of molecules, the gap in r²SCAN+rVV10 was typically 35 to 45% narrower than by G₀W₀ in our tests."], "values": {"mean_charges_e": {"Mn": 1.03, "C": 0.24, "O": -1.21, "N": -0.73, "H": 0.16}, "charges_of_unlike_sites_e": {"C1": -0.14, "C2": 0.95, "C3": -0.13, "C4": -0.12, "C5": 0.3, "C6": 0.46, "C7": 0.39, "C8": -0.05, "C9": -0.02, "C10": -0.05, "C11": -0.11, "C12": 0.92, "C13": 0.94, "C14": 0.48, "C15": -0.04, "C16": 0.01, "N1": -1.24, "N2": -0.64, "N3": -0.94, "N4": -0.11, "H1": 0.44, "H2": 0.42, "H3": 0.13, "H4": 0.15, "H5": 0.12, "H6": 0.05, "H7": 0.05, "H8": 0.07, "H9": 0.12, "H10": 0.14, "H11": 0.06}, "mean_basin_volumes_Å3": {"Mn": 9.2, "C": 10.0, "O": 18.9, "N": 13.9, "H": 5.7}}, "structure": {"cell": {"a": 5.76, "b": 9.537, "c": 13.571, "alpha": 105.28, "beta": 95.23, "gamma": 102.67}, "sites": [["Mn", "2i", 0.2291, 0.2938, 0.0959], ["C", "2i", 0.0008, 0.3186, 0.2135], ["C", "2i", 0.0421, 0.3227, -0.0044], ["C", "2i", 0.0685, 0.8311, 0.8542], ["C", "2i", 0.1282, 0.1032, 0.152], ["C", "2i", 0.2411, 0.3415, 0.2615], ["C", "2i", 0.2846, 0.9339, 0.3466], ["C", "2i", 0.2823, 0.5732, 0.4032], ["C", "2i", 0.2879, 0.8345, 0.5875], ["C", "2i", 0.2954, 0.0655, 0.4254], ["C", "2i", 0.2994, 0.9646, 0.6658], ["C", "2i", 0.3236, 0.2109, 0.2235], ["C", "2i", 0.3861, 0.1972, 0.0064], ["C", "2i", 0.439, 0.4686, 0.1146], ["C", "2i", 0.4825, 0.6834, 0.4597], ["C", "2i", 0.4909, 0.9206, 0.3011], ["C", "2i", 0.4931, 0.8196, 0.5418], ["O", "2i", 0.0795, 0.6602, 0.0703], ["O", "2i", 0.4229, 0.4174, 0.87], ["O", "2i", 0.4877, 0.1302, 0.9495], ["N", "2i", 0.0739, 0.8223, 0.3116], ["N", "2i", 0.3189, 0.3563, 0.5752], ["N", "2i", 0.3721, 0.473, 0.3374], ["N", "2i", 0.3843, 0.483, 0.6488], ["H", "2i", 0.044, 0.1924, 0.639], ["H", "2i", 0.0832, 0.7262, 0.2608], ["H", "2i", 0.1105, 0.6028, 0.7715], ["H", "2i", 0.0917, 0.5586, 0.4045], ["H", "2i", 0.1319, -0.0095, 0.1104], ["H", "2i", 0.1221, 0.7461, 0.5621], ["H", "2i", 0.138, 0.0775, 0.4616], ["H", "2i", 0.1423, 0.9781, 0.7017], ["H", "2i", 0.2418, 0.8847, 0.9016], ["H", "2i", 0.4967, 0.1951, 0.2484], ["H", "2i", 0.4858, 0.8196, 0.2401]], "relaxed_in": "r²SCAN+rVV10", "starting_structure": "a measured one from the Crystallography Open Database"}, "ground_state": {"method": "r²SCAN+rVV10", "program": "our DFT code", "energy_above_hull_meV_per_atom": 294, "magnetic_order": "none"}, "notes_on_the_results": {"notes": ["The remaining notes are on the crystal's structure and ground state.", "Its volume ends 5% smaller than in the measured structure from which it began. The calculation leaves out thermal and zero-point expansion."]}, "run_times": {"this_property": ["Our DFT code, r²SCAN+rVV10 single point with Bader charges (70 atoms, 72 k-points): 76 s on 16 vCPUs (AMD EPYC)."]}}